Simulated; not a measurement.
{"formula": "SrMoN3", "space_group": "P1", "property": "spin–orbit splittings at the band edges", "method": {"name": "r²SCAN with spin–orbit coupling", "program": "dft", "known_error": "In our tests on 11 semiconductors with no atom heavier than tellurium, r²SCAN's split-off energies were typically 5% under the measured ones (in Carrier and Wei, arXiv:cond-mat/0403409), while its gaps are usually too narrow, and its spin splittings have had only one test against measurement (Sakano et al., arXiv:1205.3005)."}, "notes": ["The bands, and so the gap, were made self-consistent with spin–orbit coupling, with no atom moved.", "Coordinates of k are in the reciprocal axes of the conventional cell."], "caution": "Some of these results are doubtful; see the notes after them.", "structure": {"cell": {"a": 3.665, "b": 6.319, "c": 6.616, "alpha": 109.94, "beta": 96.42, "gamma": 90.7}, "sites": [["Sr", "1a", 0, 0, 0], ["Sr", "1a", 0.0637, 0.5366, 0.4672], ["Mo", "1a", 0.4763, 0.5125, 0.984], ["Mo", "1a", 0.5392, 0.037, 0.4802], ["N", "1a", 0.0642, 0.1056, 0.4229], ["N", "1a", 0.5127, 0.337, 0.1422], ["N", "1a", 0.5221, 0.8096, 0.1673], ["N", "1a", 0.5531, 0.8701, 0.6455], ["N", "1a", 0.6517, 0.3822, 0.6819], ["N", "1a", 0.9462, 0.4907, 0.8427]], "relaxed_in": "r²SCAN", "starting_structure": "a calculated one from the Alexandria database"}, "values": {"r²SCAN_gap_without_the_coupling_eV": 0.83, "r²SCAN_gap_with_the_coupling_eV": 0.82, "valence_top_at": "near k = (0.32, 0.14, 0.21)", "conduction_bottom_at": "near k = (0, 0.02, 0)", "valence_spin_splitting_meV": 15, "conduction_spin_splitting_meV": 6, "conduction_spin_splitting_coefficient_α_eV_Å": 0.16}, "ground_state": {"method": "r²SCAN", "program": "dft", "energy_above_hull_meV_per_atom": 54, "magnetic_order": "none"}, "notes_on_the_results": {"notes": ["r²SCAN's gap with the coupling, 0.82 eV, is well under HSE06's with spin–orbit coupling, 1.41, which can make the spin splittings many times too large.", "Without the coupling, neither edge is a threefold level that lies clear of the other bands, so no split-off energy is given.", "Spins at the valence edge: the band's two branches lie 15 meV apart, with their spins along [2 −3 −1]. The edge is a valley away from the k-points at which time reversal makes them meet, so it has no linear coefficient.", "Spins at the conduction edge: the band's two branches lie 5.5 meV apart. The edge lies 0.022 Å⁻¹ from Γ, where time reversal makes them meet, and 1.6 meV lower than the band there. Near Γ they part by 2αk, with a linear coefficient α of 0.16 eV Å along [2 3 3] and next to nothing across it. The spins keep mostly to one axis, roughly along [1 −1 3]. Their component along it makes up 97% of their squared length, with each direction of k weighted by its splitting squared. Rashba's pattern makes up 39% of the spins' squared length, with the same weights.", "The remaining notes are on the crystal's structure and ground state.", "Learned potentials relaxed some other structures of this formula and put them higher, and DFT didn't calculate them, so one may still be lower.", "At its size, the gap in r²SCAN is typically 20 to 40% too narrow, by our tests, and can be under half the real one."]}, "run_times": {"this_property": ["r²SCAN+SOC single point with band energies (10 atoms, 112 k-points, with a search for the band edges over many further k-points): 25 s on 16 vCPUs (AMD EPYC)."]}}